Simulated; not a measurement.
{"formula": "Ba5Zn6", "space_group": "Cmmm", "property": "orbital make-up of the electronic states", "method": {"name": "r²SCAN, with Löwdin's projections of the states", "program": "our DFT code", "known_error": "In our tests on 61 crystals, our DFT code and VASP agreed within 0.05 eV on a centre and 1 point on a share nine times in ten, but another choice of orbitals often changes a share by 10 to 60% of itself, and typically moves a centre by 0.1 eV, or by 0.3 for an early metal's d and 0.7 for a metal's p."}, "notes": ["Our DFT code projects the states on free atoms' orbitals, made orthogonal by Löwdin's method, and our own script averages over energy, so counts and shares are approximate.", "A shell's centre is the mean energy of the middle 80% of its filled states, over all its element's atoms, and its marks are the means around their 10% and 90% points. Its count includes its share of the bonds, so a formally empty shell has one too.", "In our tests against measurement (in arXiv:1505.05245 and arXiv:2007.11150), r²SCAN put the d states of Zn and Cd 1.6 to 3.2 eV too high.", "Energies are from the Fermi level, and states are counted down to −17 eV. A shell may have gaps between its marks, so its centre is a mean and needn't be a level. Weight in a distant band can pull a mark far out, and the centre too.", "Densities of states are of both spins, and are converged to about 5%, except beside narrow peaks and in dips. Those at the Fermi level are averaged over about 0.1 eV, so beside a steep edge they take in its tail.", "The rest of the states lies in shells that aren't named, such as most elements' outer s, or in no orbital, as between the atoms. Most metals' empty p shells aren't projected on, so their neighbours' counts and shares take in part of that weight.", "The empty d shell of Ba is projected on for the shares, and not for the counts.", "The d shell of Ba is wide enough to take in part of the neighbours' states, so its weight at the Fermi level can be too high.", "These states are calculated without spin–orbit coupling, which would split Ba 5p."], "values": {"filled_shells": {"Ba 5p": {"electrons_per_atom": 6.0, "centre_eV": -14.3, "lower_mark_eV": -14.6, "upper_mark_eV": -14.0}, "Zn 3d": {"electrons_per_atom": 10.0, "centre_eV": -7.24, "lower_mark_eV": -7.6, "upper_mark_eV": -6.9}}, "states_at_the_fermi_level_per_eV_per_atom": 0.93, "mean_states_per_eV_per_atom_in_ranges_from_the_fermi_level": {"−1.5 to 0 eV": 0.63, "−0.3 to 0 eV": 0.88, "0 to 0.3 eV": 0.89, "0 to 1.5 eV": 0.97}, "shares_at_the_fermi_level_percent": {"Ba 5d": 66, "the rest": 34}, "states_at_the_fermi_level_per_eV_per_atom_of_its_element": {"Ba 5d": 1.34, "Zn 3d": 0.007}}, "structure": {"cell": {"a": 4.653, "b": 30.112, "c": 5.214}, "sites": [["Ba", "2a", 0, 0, 0], ["Ba", "4i", 0, 0.3853, 0], ["Ba", "4j", 0, 0.1935, 0.5], ["Zn", "4i", 0, 0.2671, 0], ["Zn", "4j", 0, 0.0774, 0.5], ["Zn", "4j", 0, 0.4582, 0.5]], "relaxed_in": "r²SCAN", "starting_structure": "a calculated one from the Alexandria database"}, "ground_state": {"method": "r²SCAN", "program": "our DFT code", "energy_above_hull_meV_per_atom": 30, "magnetic_order": "none"}, "notes_on_the_results": {"notes": ["Within 1.5 eV of the Fermi level the density of states, per eV and atom and averaged over about 0.1 eV, is highest (1.22) at +1.10 eV. Within 1.5 eV of the Fermi level it is lowest (0.26) at the lower end of that range."]}, "run_times": {"this_property": ["Our DFT code, r²SCAN single point with density of states, 2 runs (11 atoms, 448 k-points, 2,548-point k-mesh for the density of states): 74 to 89 s each on 16 vCPUs (AMD EPYC).", "Of these, the runs added for the analysis of the shells (methods run: r²SCAN) used 24 vCPU-minutes.", "Of these, the runs added for the analysis of the Fermi level (methods run: r²SCAN) used 20 vCPU-minutes.", "A calculation may also rest on runs that weren't added for it."]}}